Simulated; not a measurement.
{"formula": "Ba2YPuO6", "space_group": "I4/m", "property": "electric field gradients and quadrupole couplings", "method": {"name": "r²SCAN+U (U = 1 eV on Pu)", "program": "dft", "known_error": "In our tests on 74 crystals, none a known magnet or with a U, 83 quadrupole couplings lay typically 10% from the measured ones, but small ones can be far off, and in four salts with nearly degenerate d orbitals Fe's Mössbauer splittings were mostly 1.6 to 3 times too large."}, "notes": ["The gradients are for atoms at rest. Vzz is the tensor's principal value of largest size. A coupling is the size of eQVzz/h, for the isotope's tabulated quadrupole moment Q (Stone, IAEA, INDC(NDS)-0833, 2021). A site's number counts its element's sites in the structure's order.", "Spin–orbit coupling is left out, which can move the gradients at and beside Pu. In our tests it moved some heavy elements' by next to nothing, and Bi's in Bi₂Se₃ by over half.", "The gradients are those of the magnetic state, whose order, uneven filling of the orbitals or slight distortion can give a site a gradient or an asymmetry that the structure's symmetry forbids. Where it makes a site's atoms differ, the largest is given. An NQR line leaves out the hyperfine field of that order, which would split it.", "The remaining notes are on the crystal's structure and ground state.", "r²SCAN+U can choose the wrong magnetic order, or give one to a crystal that really has none."], "caution": "The crystal's structure or ground state is in some doubt; see the notes after the results.", "values": {"sites": {"Ba": {"Vzz_1e21_V_per_m2": -9.45, "asymmetry": 0.0, "isotope": "137Ba", "quadrupole_coupling_size_MHz": 54.0, "highest_NQR_line_MHz": 27.0}, "Y": {"Vzz_1e21_V_per_m2": -0.174, "asymmetry": 0.05}, "Pu": {"Vzz_1e21_V_per_m2": null}, "O1": {"Vzz_1e21_V_per_m2": 0.78, "asymmetry": 0.0, "Vzz_axis": "along c (along its bonds to Pu and Y)", "isotope": "17O", "quadrupole_coupling_size_MHz": 0.484, "highest_NQR_line_MHz": 0.145}, "O2": {"Vzz_1e21_V_per_m2": 1.57, "asymmetry": 0.52, "Vzz_axis": "at right angles to c (towards a neighbouring Pu)", "isotope": "17O", "quadrupole_coupling_size_MHz": 0.975, "highest_NQR_line_MHz": 0.279}}}, "structure": {"cell": {"a": 6.093, "c": 8.771}, "sites": [["Ba", "4d", 0, 0.5, 0.25], ["Y", "2a", 0, 0, 0], ["Pu", "2b", 0, 0, 0.5], ["O", "4e", 0, 0, 0.2558], ["O", "8h", 0.2074, 0.3059, 0]], "relaxed_in": "r²SCAN+U (U = 1 eV on Pu)", "starting_structure": "a calculated one from the Alexandria database"}, "ground_state": {"method": "r²SCAN+U", "program": "dft", "energy_above_hull_meV_per_atom": 0, "magnetic_order": "antiferromagnetic"}, "notes_on_the_results": {"notes": ["In 10²¹ V/m², Vzz comes out as +0.06 (asymmetry 0.22) at Pu. That isn't given as a value, since the f shell may be partly filled, and this calculation can't be relied on for which of its orbitals are filled.", "By Löwdin's projections, O1's p orbital along the axis of Vzz holds 1.58 electrons, and the two across it 1.66 each on average; O2's p orbital along the axis of Vzz holds 1.58 electrons, and the two across it 1.66 each on average. These counts move charge from anions to cations, so they compare only between sites with like neighbours, and to about 0.03 electron. In our tests an imbalance of under 0.2 electron followed the gradient poorly.", "The remaining notes are on the crystal's structure and ground state.", "Learned potentials relaxed some other structures of this formula and put them higher, and DFT didn't calculate them, so one may still be lower.", "The ground state's moments on plutonium are the spins alone, without the orbital moments that spin–orbit coupling brings. The real moments on plutonium, and their order, may be quite different, or they may vanish.", "The electrons with a U may settle in several states, and this is the lowest that a search found in this cell."]}, "run_times": {"this_property": ["r²SCAN+U single point with electric field gradients (20 atoms, 108 k-points, spin-polarised): 71 s on 16 vCPUs (Intel Xeon).", "r²SCAN+U single point (20 atoms, 108 k-points, spin-polarised): 2.1 min on 16 vCPUs (Intel Xeon).", "Together these used 53 vCPU-minutes."]}}